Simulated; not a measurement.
{"formula": "Ca3Y3ScS8", "space_group": "R-3m", "property": "surface energy and work function", "of": {"face": "(1 0 -1 1)", "terminations": ["half a plane of S, with Ca2YSc at 1.52 Å, 4 S at 3.06 Å and CaY2 at 4.71 Å beneath it as cut", "half a plane of S, with CaY2 at 1.62 Å, 4 S at 3.26 Å and Ca2YSc at 4.81 Å beneath it as cut"]}, "method": {"name": "r²SCAN on a slab", "program": "dft", "known_error": "In our r²SCAN tests, work functions were 0.2 eV too low on average and up to 0.7 (37 faces of 16 crystals), and five elements' mean surface energies within 21% of measurement; compounds' are untested."}, "notes": ["The surface stress is rough: in our test on one face of a metal, it went from 0.8 to 1.9 N/m with the mesh and the thickness.", "The cut leaves half of one plane on each side, and a face that ends in a whole plane can have very different values.", "The cut breaks 11.1 Ca–S (2.80 to 2.82 Å), 5.6 Y–S (2.75 to 2.76 Å) and 1.9 Sc–S (2.64 Å) bonds per nm², for the two new faces together.", "The slab's two sides differ, so its energy and stress are their means, and any pair of numbers is in the order of the terminations.", "The slab is bare and stoichiometric. A learned potential (PET-OMat) chose its cut and starting positions, from which r²SCAN relaxed it, with its middle held. A reconstruction may have been missed, and no other thickness was tried."], "caution": "Some of these results are doubtful; see the notes after them.", "values": {"mean_surface_energy_J_per_m2": 1.06, "work_function_eV": [4.11, 4.31], "mean_tensile_surface_stress_averaged_over_directions_N_per_m": 0.6, "outer_atoms_move_out_from_slab_middle_A": [{"S": -0.11}, {"S": -0.11}]}, "structure": {"cell": {"a": 7.805, "c": 19.551}, "sites": [["Ca", "9d", 0.5, 0, 0.5], ["Y", "9e", 0.5, 0, 0], ["Sc", "3a", 0, 0, 0], ["S", "6c", 0, 0, 0.2516], ["S", "18h", 0.1601, 0.8399, 0.0774]], "relaxed_in": "r²SCAN", "starting_structure": "a calculated one from the Alexandria database", "slab": {"atoms": 30, "thickness_A": 12.8, "surface_cell": {"a": 7.8, "b": 7.92, "gamma": 119.5}}}, "ground_state": {"method": "r²SCAN", "program": "dft", "energy_above_hull_meV_per_atom": 16, "magnetic_order": "none"}, "notes_on_the_results": {"notes": ["Relaxing forms new Ca–S bonds of 2.85 Å in place of severed ones.", "It moves S atoms by up to 2.0 Å, so the values are of a face that has rearranged, and may no longer end as it was cut.", "Another cut of this face gives 1.21 J/m², as the mean of its two sides.", "The remaining notes are on the crystal's structure and ground state.", "The ground state's Fermi level lies about 0.9 eV above a gap of about 2.0 eV, with 2 electrons between them for every 15 atoms."]}, "run_times": {"this_property": ["The learned potential PET-OMat, first guess at the structure, which DFT may not use (15 atoms): 8 s on 4 vCPUs (AMD EPYC).", "The learned potential PET-OMat, screening and relaxations of candidate slabs, 3 runs (at most 112 atoms): from 53 s (1 face) to 3.4 min (13 faces) on 16 vCPUs (AMD EPYC), summing to 5.2 min.", "r²SCAN relaxation in a fixed cell, 4 runs (cell with vacuum): from 22 s (30 atoms, 25 k-points, 4 steps) to 3.8 min (60 atoms, 15 k-points, 6 steps) on 16 vCPUs, summing to 6.1 min.", "r²SCAN single point, 8 runs: from 21 s (15 atoms, 539 k-points) to 5.4 min (60 atoms, 28 k-points, cell with vacuum) on 16 vCPUs, summing to 13 min.", "Together these used 6.6 vCPU-hours.", "These runs were for 4 cuts of its faces together."]}}